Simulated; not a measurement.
{"formula": "CePt2", "space_group": "Fd-3m", "property": "relaxed structure and ground state", "method": {"name": "revPBE+D3", "program": "dft", "in_general": "The crystal is relaxed with density functional theory in a plane-wave PAW code, using revPBE+D3, with spin. That is revPBE, a GGA functional, with the D3(BJ) correction for dispersion forces. DFT starts from a learned potential's guess (PET-MAD or PET-OMat) where that lies near the starting structure, and from the starting structure too where the guess goes far. A few collinear magnetic orders are tried wherever a moment survives, and the relaxation keeps the starting symmetry unless such an order lowers it. All this is at 0 K, for perfectly ordered crystals, without zero-point energy, spin–orbit coupling or a Hubbard U."}, "notes": ["Ce's 4f electrons are in the valence. Functionals often place such levels poorly, and we haven't tested revPBE+D3 on them."], "values": {"volume_Å3_per_atom": 18.58, "density_g_per_cm3": 15.8, "formation_energy_eV_per_atom": -0.914, "band_gap_eV": 0.0, "magnetic_order": "ferromagnetic", "net_spin_moment_μB_per_formula_unit": 0.72, "largest_atomic_spin_moment_μB": 0.7}, "structure": {"origin_choice": 2, "cell": {"a": 7.64}, "sites": [["Ce", "8a", 0.125, 0.125, 0.125], ["Pt", "16d", 0.5, 0.5, 0.5]], "relaxed_in": "revPBE+D3", "starting_structure": "a calculated one from the Materials Project", "before_relaxation": {"space_group": "Fd-3m", "origin_choice": 2, "cell": {"a": 7.762}, "sites": [["Ce", "8a", 0.125, 0.125, 0.125], ["Pt", "16d", 0.5, 0.5, 0.5]]}}, "notes_on_the_results": {"notes": ["Relaxed CePt₂: space group Fd-3m, 6 atoms in the primitive cell, 18.58 Å³ per atom, 15.80 g/cm³", "Neighbours: Ce has 12 Pt at 3.17 Å and 4 Ce at 3.31 Å. Pt has 6 Pt at 2.70 Å and 6 Ce at 3.17 Å [icosahedron].", "Formation energy: −0.914 eV per atom, from fcc Ce (space group Fm-3m) and fcc Pt (space group Fm-3m).", "Magnetism: ferromagnetic, with a net moment of 0.72 μB per formula unit (μ₀M = 0.152 T). The moments within atomic spheres, whose radii are about 0.4 of each atom's shortest bond and so grow with it, are Ce 0.70, Pt −0.03 μB.", "This is the lowest state found from seven collinear starts. On the structure relaxed from parallel spins, rougher runs with fewer k-points give the states these energies in meV per Ce, by the share of Ce–Ce pairs that are opposed: parallel, 0; 1/4 at 3.31 Å and 7/12 at 6.33 Å, +8.0; 1/4 at 3.31 Å and 3/4 at 6.33 Å, +8.2; half at 3.31 Å and half at 6.33 Å (0.5 μB on Ce), +15.2. With each relaxed and with the full k-points, the best other state lies 8.9 meV per Ce higher. The list leaves out further states, from +17.1 up.", "Band gap (revPBE+D3): none, so it is a metal. The density of states at the Fermi level, averaged over about 0.1 eV, is 1.98 per eV per atom. Its spin polarisation is 76%, in favour of the majority spin."]}, "run_times": {"this_calculation": ["revPBE+D3 single point, 26 runs: from 2 s (6 atoms, 7×7×7 k-mesh, light settings) to 94 s (12 atoms, 256 k-points, spin-polarised, light settings) on 4 vCPUs (AMD EPYC), summing to 14 min.", "revPBE+D3 single point, 15 runs (spin-polarised): from 29 s (6 atoms, 9×9×9 k-mesh) to 8.4 min (24 atoms, 108 k-points, light settings) on 16 vCPUs, summing to 28 min.", "revPBE+D3 single point (24 atoms, 256 k-points, spin-polarised): 5.5 min on 32 vCPUs (AMD EPYC).", "revPBE+D3 relaxation, 4 runs (6 atoms, spin-polarised): from 33 s (9×9×9 k-mesh, 2 steps) to 50 s (7×7×7 k-mesh, 5 steps) on 4 vCPUs (AMD EPYC), summing to 2.6 min.", "revPBE+D3 relaxation, 6 runs (spin-polarised): from 19 s (12 atoms, 196 k-points, 2 steps) to 5.3 min (12 atoms, 500 k-points, 4 steps) on 16 vCPUs, summing to 11 min.", "revPBE+D3 single point with band energies (6 atoms, 1,024 k-points, bands at 72 k-points, spin-polarised): 43 s on 4 vCPUs (AMD EPYC).", "revPBE+D3 single point with band energies (6 atoms, 1,024 k-points, bands at 72 k-points, spin-polarised): 39 s on 16 vCPUs (AMD EPYC).", "s-dftd3, D3 dispersion energies at several volumes (6 atoms): 1 s on 4 vCPUs (Intel Xeon).", "Together these used 15 vCPU-hours."]}}